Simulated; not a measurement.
{"material": "amorphous Ge₃₇In₁₂Te₅₁", "family": "selector and phase-change alloys", "design": {"base": "Te", "second": "In", "second_percent": 12, "third": "Ge", "third_percent": 37, "fourth": null, "fourth_percent": 0}, "nominal_atomic_percent": {"Ge": 37.0, "In": 12.0, "Te": 51.0}, "method": "One cell of this glass, which learned potentials quenched from the melt and DFT then relaxed. One cell's values scatter about the glass's. The melts were cooled under a load, which was chosen to bring six trial glasses near their measured densities. So fast a quench leaves more disorder than a real glass has, and the composition may really crystallise or unmix. VASP then calculated the cells in r²SCAN+rVV10 at one k-point, without spin. A cell counts as relaxed if no force is over 0.15 eV/Å. A learned potential proposes how the ions follow a strain or a field, and directions in which it slides are pinned. That can leave one cell's modulus a fifth too high. The moduli are Voigt's averages, an upper bound. Neighbours are counted within 0.4 Å of the sum of their covalent radii but not across four-membered rings, and their means are over the atoms. The mean bond length averages each kind of bond's median. The formation energy is from the elements' crystals and molecules, whose runs had their own cutoff and k-meshes, with no correction. The electrons' responses are plain r²SCAN's. The spectrum is of independent electrons on a finer mesh, with the empty bands raised by HSE06's shift. Tauc's line is fitted where α is 100,000 to 400,000 per cm. The index is at 1550 nm, from that spectrum alone. The index leaves out the defects' absorption, below the Tauc gap or under 0.25 eV in r²SCAN. A nearly gapless cell's index can be a fifth from the others'.", "check_against_measurements": {"summary": "Against measurements on chalcogenide films and glasses, this method's mean error, and its root-mean-square error in a change, were: density 3% low and 4% (32 cases, and 1 with no value); Young's modulus 14% low and 20% (32 cases); index 7% high and 11% (18 cases); dielectric constant κ 4% high and 24% (8 cases, and 2 with no value); Tauc gap 22% low and 29% (27 cases). Over amorphous materials of all sorts, they were 1% high and 2% for 50 bond lengths, and 1% high and 13% for 53 coordination numbers. Between like materials the Tauc gap did no better than predicting no change. There were too few cases to judge dielectric constant κ. No formation energy or thermal conductivity was compared.", "properties": {"density": {"bar": "met", "least_change_taken_as_resolved": "10%"}, "Young's modulus": {"bar": "missed, with an error in a change of 20%, against a bar of 13% and 44% for predicting no change", "least_change_taken_as_resolved": "22%"}, "refractive index": {"bar": "missed, with an error in a change of 11%, against a bar of 3.5% and 22% for predicting no change", "least_change_taken_as_resolved": "13%"}, "mean bond length": {"bar": "missed, with an error in a change of 2.7% among films, against a bar of 2% and 22% for predicting no change", "least_change_taken_as_resolved": "4%"}, "mean coordination number": {"bar": "missed, with an error in a change of 13% (15% among films), against a bar of 10% and 69% for predicting no change", "least_change_taken_as_resolved": "17%"}}, "failed": {"Tauc gap, between like materials": "an error in a change of 29%, against a bar of 9% and 24% for predicting no change"}}, "atoms_in_the_cell": {"Ge": 37, "In": 12, "Te": 51}, "density_g_per_cm3": 5.611, "youngs_modulus_gpa": 24.691, "mean_coordination": 3.12, "mean_bond_length_angstrom": 2.77, "formation_energy_ev_per_atom": -0.035, "bulk_modulus_gpa": 20.042, "shear_modulus_gpa": 9.536, "failures": [], "structure_from_the_learned_potential": {"cubic_cell_side_angstrom": 14.526, "positions_angstrom": {"Ge": [[12.401, 7.283, 6.06], [10.193, 9.55, 12.365], [8.594, 0.528, 3.245], [5.834, 2.138, 1.258], [1.805, 8.232, 14.176], [11.539, 2.929, 10.492], [6.17, 12.522, 9.736], [11.285, 12.812, 4.654], [9.661, 2.485, 1.554], [14.058, 11.521, 13.994], [8.959, 5.835, 4.198], [11.676, 0.387, 10.692], [10.256, 6.531, 0.473], [1.608, 7.208, 4.314], [10.118, 0.733, 7.097], [7.905, 0.964, 9.983], [9.157, 5.656, 11.229], [11.823, 12.596, 0.011], [3.472, 6.86, 10.768], [8.177, 9.449, 5.424], [2.416, 5.355, 2.896], [4.918, 8.591, 2.64], [3.15, 2.247, 12.885], [6.384, 9.538, 0.159], [14.136, 0.55, 2.072], [12.587, 0.975, 7.428], [2.29, 13.109, 10.892], [8.854, 12.877, 7.406], [5.519, 3.655, 10.112], [2.379, 3.805, 7.28], [10.793, 9.246, 5.776], [11.818, 0.109, 13.105], [12.526, 8.626, 12.318], [4.798, 13.025, 13.799], [0.836, 0.965, 10.173], [1.834, 6.447, 6.778], [4.239, 9.725, 11.543]], "In": [[3.001, 10.766, 5.234], [1.53, 13.891, 6.154], [5.779, 6.595, 7.557], [9.648, 9.961, 9.756], [13.335, 5.856, 10.201], [10.65, 9.148, 1.694], [13.535, 3.896, 4.642], [6.628, 4.392, 4.273], [7.369, 1.533, 12.576], [13.591, 3.972, 0.081], [0.771, 10.286, 9.895], [3.277, 13.23, 1.947]], "Te": [[13.788, 0.795, 5.15], [7.215, 10.392, 8.399], [9.41, 2.78, 8.76], [9.521, 13.433, 10.544], [1.551, 5.342, 0.367], [1.721, 3.248, 4.217], [3.97, 13.39, 4.797], [8.529, 7.575, 13.148], [4.896, 5.51, 2.269], [13.614, 6.875, 3.725], [11.579, 4.848, 6.469], [3.411, 8.017, 8.249], [7.057, 14.342, 0.235], [13.369, 9.053, 0.331], [5.063, 4.021, 6.747], [2.641, 0.92, 8.193], [11.898, 3.907, 2.288], [4.534, 7.798, 13.7], [14.286, 7.74, 7.845], [10.629, 7.195, 9.592], [8.314, 4.741, 0.994], [11.92, 5.625, 13.081], [2.41, 11.166, 12.929], [12.808, 11.237, 11.465], [3.729, 11.685, 9.114], [0.584, 11.288, 6.533], [2.844, 4.234, 10.088], [8.158, 8.194, 2.947], [11.532, 14.112, 2.176], [9.982, 2.107, 4.923], [5.473, 11.365, 1.994], [14.141, 1.23, 13.811], [10.16, 2.182, 13.41], [5.174, 8.959, 5.319], [13.497, 13.712, 9.143], [6.59, 0.068, 7.869], [6.351, 11.216, 12.466], [6.17, 1.577, 3.883], [0.574, 12.561, 2.15], [3.238, 1.43, 1.071], [5.521, 3.662, 12.906], [4.385, 0.15, 11.617], [8.563, 12.476, 4.645], [0.985, 7.585, 11.602], [13.704, 2.994, 8.769], [12.197, 10.376, 3.816], [6.527, 6.189, 10.284], [2.2, 9.273, 2.797], [8.405, 6.938, 6.659], [11.462, 10.882, 7.715], [9.556, 11.204, 14.433]]}}, "structure_relaxed_by_dft": {"cubic_cell_side_angstrom": 14.626, "positions_angstrom": {"Ge": [[12.432, 7.259, 6.031], [10.351, 9.608, 12.432], [8.431, 0.476, 3.326], [5.851, 2.067, 1.338], [2.079, 9.026, 14.085], [11.608, 3.024, 10.595], [6.49, 12.592, 9.687], [11.289, 12.965, 4.705], [9.702, 2.405, 1.494], [14.196, 11.645, 14.22], [8.914, 5.799, 4.182], [11.713, 0.44, 10.748], [10.454, 6.461, 0.56], [1.614, 7.2, 4.323], [10.217, 0.833, 7.126], [7.964, 1.105, 10.06], [9.178, 5.636, 11.39], [11.88, 12.692, 0.013], [3.44, 6.802, 10.955], [8.241, 9.409, 5.448], [2.39, 5.303, 2.872], [4.923, 8.555, 2.611], [3.144, 2.216, 12.988], [6.452, 9.761, 0.053], [14.076, 0.558, 2.077], [12.71, 1.059, 7.468], [2.51, 13.59, 10.379], [8.98, 13.111, 7.479], [5.571, 3.739, 10.266], [2.342, 3.993, 7.289], [10.831, 9.288, 5.84], [11.848, 0.09, 13.153], [12.719, 8.694, 12.521], [4.818, 13.126, 13.754], [0.687, 1.277, 10.201], [1.783, 6.533, 6.849], [4.482, 9.962, 11.262]], "In": [[3.042, 10.646, 5.34], [1.505, 13.81, 6.33], [5.782, 6.897, 7.688], [9.817, 9.896, 9.783], [13.436, 5.931, 10.354], [10.75, 9.129, 1.711], [13.678, 3.968, 4.583], [6.541, 4.434, 4.383], [7.392, 1.584, 12.697], [13.785, 3.935, 0.084], [0.767, 10.16, 10.176], [3.219, 13.246, 2.087]], "Te": [[13.958, 0.657, 5.225], [7.34, 10.304, 8.448], [9.512, 2.885, 8.809], [9.538, 13.616, 10.607], [1.653, 5.184, 0.344], [1.755, 3.221, 4.283], [3.941, 13.317, 4.937], [8.745, 7.599, 13.303], [4.889, 5.568, 2.316], [13.713, 6.86, 3.707], [11.644, 4.773, 6.364], [3.216, 8.044, 8.538], [7.047, 14.392, 0.205], [13.497, 9.131, 0.437], [5.038, 4.257, 6.894], [2.586, 0.902, 8.279], [12.041, 3.764, 2.257], [4.56, 7.993, 13.87], [14.265, 7.709, 7.875], [10.655, 7.055, 9.64], [8.426, 4.731, 0.956], [12.103, 5.641, 13.197], [2.436, 11.262, 12.508], [13.02, 11.284, 11.537], [4.049, 11.782, 9.062], [0.735, 11.158, 6.9], [2.831, 4.277, 10.184], [8.189, 8.204, 2.934], [11.485, 14.22, 2.161], [9.927, 2.073, 4.876], [5.425, 11.456, 1.988], [14.217, 1.151, 13.85], [10.218, 2.185, 13.422], [5.204, 8.823, 5.379], [13.585, 13.891, 9.242], [6.706, 0.177, 7.901], [6.505, 11.394, 12.456], [5.995, 1.566, 4.031], [0.465, 12.647, 2.265], [3.276, 1.298, 1.051], [5.507, 3.712, 13.092], [4.522, 0.248, 11.62], [8.528, 12.676, 4.744], [0.963, 7.609, 11.929], [13.76, 3.165, 8.757], [12.185, 10.49, 3.873], [6.527, 6.322, 10.456], [2.198, 9.328, 2.868], [8.468, 6.946, 6.682], [11.62, 10.873, 7.804], [9.661, 11.224, 14.516]]}}, "run_times": ["melt and quench on a learned NEP in LAMMPS, and an anneal on PET-MAD-S 1.6, 6 runs (100 atoms): 840 to 1,430 s each on 4 vCPUs (AMD EPYC, Intel Xeon).", "r²SCAN+rVV10 relaxation in VASP, 6 runs (100 atoms): 827 to 1,649 s each on 16 vCPUs (AMD EPYC, Intel Xeon).", "r²SCAN response to a field in VASP, with no result, 3 runs: 124 to 6,571 s each on 16 vCPUs (AMD EPYC).", "r²SCAN+rVV10 elastic constants in VASP, 6 runs (100 atoms): 951 to 2,027 s each on 16 vCPUs (AMD EPYC, Intel Xeon).", "HSE06 levels in VASP, 4 runs (100 atoms): 161 to 304 s each on 16 vCPUs (AMD EPYC, Intel Xeon).", "r²SCAN optical spectrum in VASP, 4 runs (100 atoms): 473 to 605 s each on 16 vCPUs (AMD EPYC).", "r²SCAN response to a field in VASP (100 atoms): 3,990 s on 16 vCPUs (AMD EPYC).", "r²SCAN+rVV10 force constants in VASP (100 atoms): 495 s on 16 vCPUs (Intel Xeon)."]}